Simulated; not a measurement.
{"film": "amorphous MgAl₂O₄", "gas": "Kr", "method": "Plane-wave PAW DFT in VASP 6.6.1, at Γ, in fixed periodic cells with one neutral molecule or atom of the gas. The learned potential PET-MAD-S 1.6, with D3, proposed the sites and paths, and chose the optimiser's steps. Any structure here was then relaxed on r²SCAN+rVV10's own forces, with a cutoff of 400 eV and VASP's standard PAW datasets for most non-metals. Those settings also gave the vibrations, and leave multiple bonds such as N₂'s about 1% too long. Energies are single points at those structures, with more accurate datasets and a cutoff of 600 eV, in r²SCAN+rVV10, rev-vdW-DF2, PBE0-D3(BJ) and r²SCAN. The last lacks long-range dispersion, and any of them may prefer another site or path than the first's. Spin is assumed to be absent. Energies have no zero-point or thermal term, unless they say so.", "cells": "The film is modelled by 6 periodic cells, with no surface, which were chosen from 8 for a low energy and a wide gap. First the learned potential PET-MAD-S 1.6 quenched them from the melt at a median of about 60 K/ps, with springs to keep hot anions from pairing. r²SCAN, in an earlier build of our DFT code, then aged each by keeping whichever of over 100 local disturbances lowered it, and r²SCAN+rVV10 relaxed it to zero stress. This case tried 5 of them, with their atoms relaxed again in VASP.", "check_against_measurements": "This case has no verdict of its own. r²SCAN+rVV10's medians, with zero-point energy, were compared with measurements by marks that were set beforehand. Plain, melt-quenched amorphous SiO₂ passes, against silica glass. For He, Ne, H₂, O₂, Ar and N₂ the barriers to diffusion are off by 0.11 eV (14%) on average, and the permeabilities, at 200 to 1,000 °C, by a factor of 5. With Kr too, the permeabilities' activation energies are off by 0.16 eV (19%). Ar's barriers are too high, and O₂'s and N₂'s too low. SiO₂ of ordinary density that was built by bond switching is too open: its permeabilities are about 30 times too high, and their activation energies just miss their mark of 25%. A looser set of four barriers to diffusion, whose real films may differ from these cells, is off by 44%, and misses its mark of 35%. He's in amorphous ZrSiO₄ is within 1%, and water's is too low by under 10% in SiO₂ and by about a quarter in porous SiCOH, but H₂'s in hydrogenated carbon is six times too high. Against membranes that probably have pores or defects, with no mark, the activation energies of He and H₂ in SiC:H are six to eight times too high, and in the most methylated SiCOH, He's is about 20% too high and CO₂'s a third of the measured one. So a deposited film may pass a gas far more easily than these cells do.", "known_errors": "These are of the barrier to permeation in r²SCAN+rVV10, with percentages of the values' mean size. A case's cells scatter by 0.42 eV (37%) on average, as a standard deviation, so a median of five is itself rough. In cells of 22 films, nearly all of light elements, eight k-points or single points in a second code (our DFT code) each moved it by under 0.01 eV (under 1%) on average. Relaxing at the final settings moved it by 0.02 eV (1%), mostly through one cell that fell by a fifth. In the learned potential, eight copies of the cell with one molecule lowered it by 0.04 eV (3%) on average, and by up to 0.12 eV, in the 20 that converged. A harder search from another seed gave the same value, to 0.03 eV, in 24 of 28 cells, a lower one in two, a higher one in one, and no path in one. ", "film_alone": {"atoms_in_a_cell": {"Al": 30, "Mg": 15, "O": 60}, "density_g_per_cm3": 3.1, "median_gap_at_Γ_eV": {"r²SCAN+rVV10": 3.99, "rev-vdW-DF2": 3.42, "PBE0-D3(BJ)": 5.84, "r²SCAN": 4.06}}, "definitions": "A cell's path is the lowest that was found on which the gas can go on without end, in any one direction, through the periodic film. A window is a narrow place between two voids, and a top is a maximum of the energy along a path. The barrier to permeation is the highest top's energy minus the free gas's, and is negative where the whole path lies below that. The barrier to diffusion is that top's energy minus the cell's lowest site's, for a gas that has come to equilibrium among the sites. The gas has to stay whole, with no new covalent bond, though it may bind to a metal's ion, and H₂O, NH₃, HF and H₂ to any cation. Nothing here includes pinholes, cracks, grain boundaries, pores wider than a cell or transport after a reaction, any of which can carry far more in a real film. The potential searched the windows, dropping any hop in which the gas reacts, and it alone shows that a path joins up. DFT converged those of its tops that could be the highest, and their rivals, and then relaxed to both sides of the highest. A ring is a loop of the film's bonds at that top. The gas is followed in straight lines from the top to the minima on both sides, and may cross the smallest ring well before or after the top, which counts only if that ring is still whole. A larger ring is also named if one was found around the gas at the top. A top's lowest vibration is taken for the one along the path, and is left out. The gas's vibrations are harmonic, with the film held. One whose force constant is negative or under 0.05 eV/Å² is listed as soft, and is raised to that wherever it's used. The film's strain energy is that of its atoms as they stand, with the gas taken away, minus the relaxed film's. Two of the film's atoms count as bonded up to 0.33 Å beyond their covalent radii's sum, but not a metal to a metal, Si or Ge, nor two cations that only share an edge. A bond is listed as broken or made only if their distance also changes by more than 0.5 Å.", "cells_with_a_value": 5, "doubts": ["Some of these results are doubtful; see the notes after them."], "median_barrier_to_permeation_eV": {"r²SCAN+rVV10": 5.67, "rev-vdW-DF2": 5.78, "PBE0-D3(BJ)": 5.51, "r²SCAN": 6.03}, "methods_with_dispersion_agree_on_that": {"on_the_sign": true, "spread_eV": 0.27, "as_a_percent_of_r²SCAN+rVV10's": 5}, "median_barrier_to_diffusion_eV": {"r²SCAN+rVV10": 4.05, "rev-vdW-DF2": 4.08, "PBE0-D3(BJ)": 3.88, "r²SCAN": 4.02}, "r²SCAN+rVV10's_medians_with_the_gas's_zero-point_energy_eV": {"permeation": 5.69, "diffusion": 4.06}, "rough_permeability": {"about": "By transition-state theory at each cell's highest top alone: (kT/h) × (q_top/q_gas) × exp(−E/kT) × L²/(3V) ÷ RT. E is the barrier to permeation with no zero-point energy, L the path's repeat and V the cell's volume. q_top is the partition function of the gas's vibrations there, less the lowest, and q_gas the free ideal gas's in a unit volume, both from the bottoms of their wells. Every method takes r²SCAN+rVV10's vibrations. For a dilute gas, the flux through a film is this times the difference in pressure, divided by the thickness. It leaves out other paths and tops, tunnelling, the film's own motion and any change in the film on heating. It's therefore uncertain by a power of ten at best, and by many where the barrier is high, the film is cold or the cells differ.", "median_log10_of_mol_per_m_s_Pa": {"25 °C": {"r²SCAN+rVV10": -110.7, "rev-vdW-DF2": -112.6, "PBE0-D3(BJ)": -108.1, "r²SCAN": -116.8}, "200 °C": {"r²SCAN+rVV10": -75.2, "rev-vdW-DF2": -76.4, "PBE0-D3(BJ)": -73.5, "r²SCAN": -79.0}, "400 °C": {"r²SCAN+rVV10": -57.1, "rev-vdW-DF2": -58.0, "PBE0-D3(BJ)": -55.9, "r²SCAN": -59.8}}, "r²SCAN+rVV10's_in_each_cell": {"25 °C": [-134.1, -102.8, -113.0, -110.7, -103.3], "200 °C": [-89.8, -70.1, -76.6, -75.2, -70.5], "400 °C": [-67.4, -53.5, -58.2, -57.1, -53.9]}}, "by_cell": {"cell 1": {"search": "The potential tried 70 windows and relaxed 275 hops among 76 sites, in 85,014 force calls. The path repeats after 14.7 Å. DFT was run at 3 of its 14 tops, and at 1 of rival paths.", "highest_top": {"energy_above_the_free_gas_eV": {"r²SCAN+rVV10": 7.05, "rev-vdW-DF2": 7.46, "PBE0-D3(BJ)": 6.68, "r²SCAN": 7.35}, "r²SCAN+rVV10": {"it_is": "a converged saddle", "zero-point_energy_above_the_free_gas's_eV": 0.03, "gas's_wavenumbers_per_cm": [230, 250], "nearest_contacts_Å": "Kr···O 2.49, Kr···Mg 2.50, Kr···O 2.54, Kr···O 2.56, Kr···Al 2.56, Kr···O 2.59", "gas's_Bader_charge": -0.09, "from_its_centre_to_the_untouched_film's_nearest_atom_Å": 1.98, "film's_largest_move_Å": "O 2.06", "film's_strain_energy_eV": 3.39, "part_of_that_which_stays_once_the_film_is_relaxed_without_the_gas_eV": 1.78, "film's_bonds_changed": {"broken": {"Al–O": 2, "Mg–O": 1}, "made": {"Al–O": 2, "Mg–O": 5}}, "film's_atoms_within_4_Å_of_that_centre": "O 2.15 -0.40 1.20; Mg 1.96 -1.32 -0.85; O 0.06 2.33 1.02; O -2.37 0.96 0.12; Al 1.49 1.33 1.61; O -1.86 -0.70 -1.66; O 0.38 -2.57 -0.43; Al -1.71 1.09 -1.68; Al -2.76 -0.87 -0.09; O 1.92 0.18 -2.20; Al -0.99 -2.28 -1.56; Mg 0.79 -2.50 1.45; O -0.68 2.54 -1.61; Al -1.87 2.14 1.53; O 0.32 -1.77 -2.79; O 0.73 0.94 3.13; Al 0.22 3.35 -0.38; Al 0.67 -0.18 -3.38; O -0.75 0.88 -3.31; O -2.30 -2.64 -0.22; O -2.95 -1.31 1.67; O 2.87 2.41 1.17; O 0.79 -2.02 3.29; Al 0.20 -0.56 3.94"}}, "barrier_to_diffusion_eV": {"r²SCAN+rVV10": 4.3, "rev-vdW-DF2": 4.4, "PBE0-D3(BJ)": 4.16, "r²SCAN": 4.26}, "the_step_across_that_top_in_r²SCAN+rVV10": {"gas's_move_Å": 3.0, "film's_largest_move_Å": 1.2, "smallest_ring_found_that_the_gas_passes_through": "Al₄MgO₅", "top_above_the_minima_on_its_two_sides,_at_the_relaxations'_settings_eV": [1.06, 2.09]}}, "cell 2": {"search": "The potential tried 70 windows and relaxed 178 hops among 73 sites, in 79,303 force calls. The path repeats after 14.7 Å. DFT was run at 1 of its 11 tops, and at 7 of rival paths.", "highest_top": {"energy_above_the_free_gas_eV": {"r²SCAN+rVV10": 5.22, "rev-vdW-DF2": 5.21, "PBE0-D3(BJ)": 5.04, "r²SCAN": 5.58}, "r²SCAN+rVV10": {"it_is": "a converged saddle", "zero-point_energy_above_the_free_gas's_eV": 0.02, "gas's_wavenumbers_per_cm": [170, 220], "nearest_contacts_Å": "Kr···Al 2.59, Kr···O 2.60, Kr···Mg 2.61, Kr···O 2.66, Kr···O 2.68, Kr···O 2.69", "gas's_Bader_charge": -0.05, "from_its_centre_to_the_untouched_film's_nearest_atom_Å": 1.55, "film's_largest_move_Å": "Mg 1.21", "film's_strain_energy_eV": 3.4, "part_of_that_which_stays_once_the_film_is_relaxed_without_the_gas_eV": 0.04, "film's_bonds_changed": {"broken": {"Mg–O": 7}, "made": {"Al–O": 3, "Mg–O": 6}}, "film's_atoms_within_4_Å_of_that_centre": "Al -2.03 0.69 -1.44; O 2.50 0.31 0.63; Mg 1.29 1.05 -2.01; O 0.60 -1.39 2.19; O -2.53 0.81 0.30; O -0.69 0.18 -2.59; O -0.59 1.39 2.35; O 0.97 -2.43 -1.33; Al 2.06 -0.45 2.07; Al -0.04 -1.52 -2.62; Mg -0.81 -0.40 3.08; O -1.60 -2.26 -1.94; O 0.54 3.29 -0.76; O 1.61 -0.65 -2.98; Al -2.13 2.09 1.83; Al 0.35 -3.09 1.86; Al 2.52 -1.85 -2.04; O -1.43 -3.08 1.60; O -2.13 2.28 -2.17; Mg -1.77 -3.41 -0.31; O 1.90 0.76 3.37; Al 3.64 1.51 0.21; Al 0.71 2.13 3.28"}}, "barrier_to_diffusion_eV": {"r²SCAN+rVV10": 4.24, "rev-vdW-DF2": 4.16, "PBE0-D3(BJ)": 4.12, "r²SCAN": 4.23}, "the_step_across_that_top_in_r²SCAN+rVV10": {"gas's_move_Å": 4.4, "film's_largest_move_Å": 1.5, "smallest_ring_found_that_the_gas_passes_through": "Al₄Mg₂O₆", "top_above_the_minima_on_its_two_sides,_at_the_relaxations'_settings_eV": [1.6, 2.42]}}, "cell 3": {"search": "The potential tried 71 windows and relaxed 177 hops among 71 sites, in 71,049 force calls. The path repeats after 10.9 Å. DFT was run at 5 of its 15 tops, and at 7 of rival paths.", "highest_top": {"energy_above_the_free_gas_eV": {"r²SCAN+rVV10": 5.8, "rev-vdW-DF2": 5.9, "PBE0-D3(BJ)": 5.61, "r²SCAN": 6.15}, "r²SCAN+rVV10": {"it_is": "a converged saddle", "zero-point_energy_above_the_free_gas's_eV": 0.02, "gas's_wavenumbers_per_cm": [180, 220], "nearest_contacts_Å": "Kr···Al 2.43, Kr···Mg 2.45, Kr···O 2.58, Kr···O 2.68, Kr···O 2.69, Kr···O 2.80", "gas's_Bader_charge": -0.05, "from_its_centre_to_the_untouched_film's_nearest_atom_Å": 0.8, "film's_largest_move_Å": "O 1.96", "film's_strain_energy_eV": 4.06, "film's_bonds_changed": {"broken": {"Al–O": 1, "Mg–O": 6}, "made": {"Al–O": 1, "Mg–O": 2}}, "film's_atoms_within_4_Å_of_that_centre": "Al 2.38 0.25 -0.44; Mg -1.59 0.80 -1.68; O 0.15 0.23 2.56; O 2.05 -1.52 -0.84; O -2.46 -0.72 -0.84; O -2.20 1.00 1.41; O 2.33 1.69 0.54; Al 1.05 -2.73 -0.02; O -0.02 2.54 -1.53; Al -2.75 -0.62 0.96; O 1.23 -2.33 1.65; O -1.83 -1.99 1.70; O 2.24 0.79 -2.17; Mg -0.21 -1.69 2.80; Al -1.06 1.55 2.70; Al 0.87 1.61 -2.78; O -0.48 0.57 -3.32; O -0.55 -3.32 -0.53; Mg 1.28 2.96 1.58; O -0.66 3.14 1.96"}}, "barrier_to_diffusion_eV": {"r²SCAN+rVV10": 3.06, "rev-vdW-DF2": 3.0, "PBE0-D3(BJ)": 3.01, "r²SCAN": 3.06}, "the_step_across_that_top_in_r²SCAN+rVV10": {"gas's_move_Å": 0.8, "film's_largest_move_Å": 1.5, "top_above_the_minima_on_its_two_sides,_at_the_relaxations'_settings_eV": [0.2, 0.32]}}, "cell 4": {"search": "The potential tried 70 windows and relaxed 192 hops among 74 sites, in 71,742 force calls. The path repeats after 10.5 Å. DFT was run at 4 of its 12 tops, and at 3 of rival paths. It found a dip beside the highest, and so searched on beyond that.", "highest_top": {"energy_above_the_free_gas_eV": {"r²SCAN+rVV10": 5.67, "rev-vdW-DF2": 5.78, "PBE0-D3(BJ)": 5.51, "r²SCAN": 6.03}, "r²SCAN+rVV10": {"it_is": "a converged saddle", "zero-point_energy_above_the_free_gas's_eV": 0.02, "gas's_wavenumbers_per_cm": [140, 230], "nearest_contacts_Å": "Kr···O 2.50, Kr···Mg 2.53, Kr···O 2.66, Kr···O 2.74, Kr···Al 2.85, Kr···O 2.89", "gas's_Bader_charge": -0.03, "from_its_centre_to_the_untouched_film's_nearest_atom_Å": 1.3, "film's_largest_move_Å": "O 1.31", "film's_strain_energy_eV": 3.92, "part_of_that_which_stays_once_the_film_is_relaxed_without_the_gas_eV": 0.26, "film's_bonds_changed": {"broken": {"Al–O": 1, "Mg–O": 8}, "made": {"Al–O": 4, "Mg–O": 7}}, "film's_atoms_within_4_Å_of_that_centre": "O -0.06 -1.05 -2.27; Mg -2.18 0.96 0.84; O -1.08 0.47 2.38; O 1.18 2.18 1.16; Al 1.14 -2.22 -1.38; O 2.52 -1.30 -0.57; O 1.90 -0.20 2.19; Al 0.50 1.26 2.60; Al -0.17 0.67 -2.90; O -2.53 1.49 -1.01; O -0.14 -3.17 -0.51; Al 3.12 -0.43 0.90; O -2.52 -1.65 -1.38; O -1.37 2.95 0.69; O -0.29 2.40 -2.46; Al 2.62 2.50 0.32; O -3.54 -0.37 0.98; Al -0.76 -0.82 3.54; Al -1.70 3.07 -1.33; Al -1.83 -1.45 -2.97; O -0.48 -2.47 2.82; Al 0.15 3.66 1.39; O 3.70 1.19 0.57; Mg 0.43 -3.66 1.41"}}, "barrier_to_diffusion_eV": {"r²SCAN+rVV10": 3.58, "rev-vdW-DF2": 3.5, "PBE0-D3(BJ)": 3.55, "r²SCAN": 3.59}, "the_step_across_that_top_in_r²SCAN+rVV10": {"gas's_move_Å": 3.1, "film's_largest_move_Å": 1.3, "smallest_ring_found_that_the_gas_passes_through": "Al₅MgO₆", "top_above_the_minima_on_its_two_sides,_at_the_relaxations'_settings_eV": [0.19, 1.92]}}, "cell 5": {"search": "The potential tried 70 windows and relaxed 181 hops among 72 sites, in 77,402 force calls. The path repeats after 10.5 Å. DFT was run at 4 of its 16 tops, and at 9 of rival paths.", "highest_top": {"energy_above_the_free_gas_eV": {"r²SCAN+rVV10": 5.22, "rev-vdW-DF2": 5.35, "PBE0-D3(BJ)": 4.99, "r²SCAN": 5.55}, "r²SCAN+rVV10": {"it_is": "the highest of a few structures that were relaxed across the path, as no saddle converged near the proposed one", "zero-point_energy_above_the_free_gas's_eV": 0.03, "gas's_wavenumbers_per_cm": [210, 220], "nearest_contacts_Å": "Kr···O 2.54, Kr···Al 2.54, Kr···O 2.57, Kr···Al 2.63, Kr···O 2.63, Kr···O 2.64", "gas's_Bader_charge": -0.05, "from_its_centre_to_the_untouched_film's_nearest_atom_Å": 1.59, "film's_largest_move_Å": "O 1.75", "film's_strain_energy_eV": 2.58, "part_of_that_which_stays_once_the_film_is_relaxed_without_the_gas_eV": 1.53, "film's_bonds_changed": {"broken": {"Al–O": 3, "Mg–O": 4}, "made": {"Al–O": 5, "Mg–O": 6}}, "film's_atoms_within_4_Å_of_that_centre": "O -0.18 2.09 -1.43; Al -2.41 -0.81 0.15; O -1.37 -1.83 1.17; Al 2.47 -0.76 0.49; O -2.31 0.32 -1.24; O 2.33 1.15 0.50; Al 1.30 2.36 -0.56; O 1.50 -1.34 1.90; O 2.02 -1.77 -0.88; Mg 0.95 0.09 3.15; Al -1.95 2.09 -1.70; Al 0.30 -2.81 1.80; Al 1.55 -1.69 -2.63; O -1.74 2.50 1.95; O -0.96 0.12 3.57; O -3.51 -0.09 1.39; Mg -2.31 -1.03 2.83; O -0.03 -1.69 -3.43; O 0.12 -3.85 0.37; O 0.91 3.77 0.38; O -3.35 -2.04 -0.66"}}, "barrier_to_diffusion_eV": {"r²SCAN+rVV10": 4.05, "rev-vdW-DF2": 4.08, "PBE0-D3(BJ)": 3.88, "r²SCAN": 4.02}, "the_step_across_that_top_in_r²SCAN+rVV10": {"gas's_move_Å": 4.2, "film's_largest_move_Å": 0.9, "smallest_ring_found_that_the_gas_passes_through": "Al₅O₅", "top_above_the_minima_on_its_two_sides,_at_the_relaxations'_settings_eV": [1.31, 1.98]}}}, "notes_on_the_results": {"doubts": ["In cell 1, r²SCAN+rVV10 failed at 1 of the proposed tops, which the path then had to avoid, so it may be too high.", "The search in cell 1 stopped at its limit, so a lower path is more likely to have been missed there.", "The search in cell 2 stopped at its limit, so a lower path is more likely to have been missed there.", "The search in cell 3 stopped at its limit, so a lower path is more likely to have been missed there.", "The search in cell 4 stopped at its limit, so a lower path is more likely to have been missed there.", "The search in cell 5 stopped at its limit, so a lower path is more likely to have been missed there."]}, "run_times": ["r²SCAN+rVV10 relaxation and vibrations of the free gas, in VASP (1 atoms): 47 s on 16 vCPUs (AMD EPYC).", "single points in r²SCAN+rVV10, then rev-vdW-DF2, then r²SCAN, then PBE0-D3(BJ), in VASP, 16 runs (1 to 106 atoms): 177 to 1,319 s each on 16 vCPUs (AMD EPYC, Intel Xeon).", "r²SCAN+rVV10 relaxation of the film alone, in VASP, 14 runs (105 atoms): 123 to 948 s each on 16 vCPUs (AMD EPYC, Intel Xeon).", "the search for sites and paths with the learned potential PET-MAD-S 1.6, 5 runs (106 atoms): 7,309 to 11,703 s each on 16 vCPUs (AMD EPYC, Intel Xeon).", "r²SCAN+rVV10 relaxation of the gas at a site, in VASP, 12 runs (106 atoms): 126 to 458 s each on 16 vCPUs (AMD EPYC, Intel Xeon).", "r²SCAN+rVV10 search for the saddle at a top, in VASP, 45 runs (106 atoms): 239 to 3,103 s each on 16 vCPUs (AMD EPYC, Intel Xeon).", "r²SCAN+rVV10 relaxations from both sides of the highest top, in VASP, 6 runs (106 atoms): 412 to 1,904 s each on 16 vCPUs (AMD EPYC, Intel Xeon).", "single points in r²SCAN+rVV10, in VASP, 10 runs (105 atoms): 139 to 332 s each on 16 vCPUs (AMD EPYC).", "r²SCAN+rVV10 vibrations of the gas in the held film, in VASP, 10 runs (106 atoms): 258 to 387 s each on 16 vCPUs (AMD EPYC, Intel Xeon)."]}